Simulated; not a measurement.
{"formula": "Ni3PtGe2", "space_group": "P4mm", "property": "relaxed structure and formation energy", "method": {"name": "r²SCAN", "program": "our DFT code", "known_error": "On alloys and other crystals with few anions or none in our tests, it missed measured formation enthalpies by 0.05 eV per atom and volumes by 1.5% on average. Its competing phases and elements may have used any of our builds. Put on one zero, their energies agreed within 0.13 meV per atom in nine of ten, but about one magnetic run in fifty ended in another state."}, "notes": ["A learned potential took the relaxation's first steps, and DFT finished it. No distortion of lower symmetry was looked for, except any that an order of spins or orbitals brings, so the crystal may be unstable against one.", "The values with spin–orbit coupling rest on a further run, with no atom moved. All the others leave it out. In our tests on six compounds, our DFT code and VASP differed by 0.01 eV per atom on average in the coupling's effect on the formation energy.", "The hull is built from a list of measured and predicted phases of these elements, in the same method. Most of those were relaxed by a learned potential and then loosely by DFT, which in a few left the potential's cell as it was.", "In our tests the cohesive energies of 22 transition metals missed by 0.4 eV per atom on average, and a compound carries its elements' errors in proportion.", "The states at the Fermi level are averaged over about 0.1 eV.", "A label such as Ni1 counts that element's sites, in the structure's order.", "The formation energy is relative to ferromagnetic fcc Ni, fcc Pt and diamond Ge.", "Our list of phases has no other structure of this formula, so none was compared."], "values": {"formation_energy_eV_per_atom": -0.297, "energy_above_hull_meV_per_atom": 23, "cohesive_energy_eV_per_atom": 4.86, "band_gap_eV": 0.0, "states_at_fermi_level_per_eV_per_atom": 0.21, "unenhanced_sommerfeld_coefficient_mJ_per_K2_per_mol_of_atoms": 0.5, "density_g_per_cm3": 11.05, "volume_Å3_per_atom": 12.94, "magnetic_order": "none", "formation_energy_with_spin_orbit_eV_per_atom": -0.286, "band_gap_with_spin_orbit_eV": 0.0, "states_at_fermi_level_with_spin_orbit_per_eV_per_atom": 0.22, "dimensions_of_bonding": 3, "is_polar": true, "nearest_neighbours_Å": {"Ni–Ge": 2.33, "Pt–Ge": 2.39}, "neighbours": {"Ni1": "5 Ge (1 at 2.36 and 4 at 2.60 Å), 4 Ni at 2.77 Å and 4 Pt at 3.08 Å", "Ni2": "4 Ge (2 at 2.33 and 2 at 2.40 Å), 6 Ni (4 at 2.53 and 2 at 2.77 Å) and 2 Pt at 2.83 Å [cuboctahedron]", "Pt": "5 Ge (1 at 2.39 and 4 at 2.60 Å) and 8 Ni (4 at 2.83 and 4 at 3.08 Å)", "Ge1": "5 Ni (1 at 2.36 and 4 at 2.40 Å) and 4 Pt at 2.60 Å", "Ge2": "8 Ni (4 at 2.33 and 4 at 2.60 Å) and 1 Pt at 2.39 Å"}, "shortest_distances_of_other_pairs_Å": {"Pt–Pt": 3.57, "Ge–Ge": 3.57}, "lowest_mixture_of_other_formulas": [{"formula": "Ni3Ge", "space_group": "Pm-3m", "share_of_atoms": 0.667, "formation_energy_eV_per_atom": -0.244, "structure_is_from": "the Materials Project"}, {"formula": "PtGe", "space_group": "Pnma", "share_of_atoms": 0.333, "formation_energy_eV_per_atom": -0.471, "structure_is_from": "the Materials Project"}], "energy_above_that_mixture_meV_per_atom": 23}, "structure": {"cell": {"a": 3.574, "c": 6.076}, "sites": [["Ni", "1a", 0, 0, 0], ["Ni", "2c", 0.5, 0, 0.3491], ["Pt", "1b", 0.5, 0.5, 0.7093], ["Ge", "1a", 0, 0, 0.6118], ["Ge", "1b", 0.5, 0.5, 0.1025]], "relaxed_in": "r²SCAN", "before_relaxation": {"source": "a calculated one from the Open Quantum Materials Database", "space_group": "P4mm", "cell": {"a": 3.602, "c": 6.174}, "sites": [["Ni", "1a", 0, 0, 0], ["Ni", "2c", 0.5, 0, 0.351], ["Pt", "1b", 0.5, 0.5, 0.7123], ["Ge", "1a", 0, 0, 0.6135], ["Ge", "1b", 0.5, 0.5, 0.1036]]}}, "notes_on_the_results": {"notes": ["The relaxed crystal is itself among the listed phases, one from OQMD.", "No lower state came from starting with parallel spins.", "Its electrons could fill whole bands, but these overlap the next by at least 1.85 eV."]}, "run_times": {"relaxation_and_ground_state": ["The learned potential PET-OMat, first guess at the structure, which DFT may not use (6 atoms): 8 s on 4 vCPUs (AMD EPYC).", "Our DFT code, r²SCAN single point, 5 runs (6 atoms): from 8 s (392 k-points, light settings) to 18 s (1,152 k-points) on 4 vCPUs (AMD EPYC), summing to 61 s.", "Our DFT code, r²SCAN relaxation (6 atoms, 486 k-points, 5 steps): 18 s on 4 vCPUs (AMD EPYC).", "Our DFT code, r²SCAN relaxation (6 atoms, 1,152 k-points, 4 steps): 10 s on 16 vCPUs (AMD EPYC).", "Our DFT code, r²SCAN single point with band energies (6 atoms, 576 k-points, bands at 260 k-points): 24 s on 4 vCPUs (AMD EPYC).", "Our DFT code, r²SCAN single point with density of states (6 atoms, 216 k-points, 1,728-point k-mesh for the density of states): 18 s on 4 vCPUs (AMD EPYC).", "Our DFT code, r²SCAN+SOC single point with density of states (6 atoms, 216 k-points, 1,728-point k-mesh for the density of states): 16 s on 16 vCPUs (AMD EPYC).", "Together these used 16 vCPU-minutes."]}}